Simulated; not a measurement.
{"formula": "Mg6Sn2Ge", "space_group": "Immm", "property": "surface energy and band edges", "of": {"face": "(0 0 1)", "termination": "Mg2Sn, with Mg2Ge at 2.28 Å beneath it as cut"}, "method": {"name": "r²SCAN on a slab, with HSE06 for the band edges that are marked so", "program": "dft", "known_error": "In our tests on ten faces, ionisation energies were on average 0.4 eV off in HSE06 and 0.8 in r²SCAN, and up to 1.1 and 1.7 too low (MgO), and seven faces' affinities 0.3 and 0.4 eV off on average, and up to 0.9 and 1.2; the surface energy is untested."}, "notes": ["The cut breaks 12.8 Mg–Sn (2.92 Å) bonds per nm², besides 12.8 Mg–Mg (3.44 Å) contacts, for the two new faces together.", "The slab is bare and stoichiometric. A learned potential (PET-OMat) chose its cut and starting positions, from which r²SCAN relaxed it, with its middle held. A reconstruction may have been missed.", "The remaining notes are on the crystal's structure and ground state.", "With spin–orbit coupling a gap in r²SCAN is usually too narrow, so it needn't be nearer the real one than the gap without."], "caution": "The crystal's structure or ground state is in some doubt; see the notes after the results.", "values": {"surface_energy_J_per_m2": 0.71, "ionisation_energy_eV": 4.04, "electron_affinity_eV": 3.71, "ionisation_energy_hse06_eV": 4.09, "electron_affinity_hse06_eV": 3.71, "gap_at_face_eV": 0.32, "tensile_surface_stress_averaged_over_directions_N_per_m": 0.4, "outer_atoms_move_out_from_slab_middle_A": {"Mg": -0.15, "Sn": 0.14}}, "structure": {"cell": {"a": 4.691, "b": 6.639, "c": 14.049}, "sites": [["Mg", "4g", 0, 0.2618, 0], ["Mg", "8l", 0, 0.2435, 0.3393], ["Sn", "4i", 0, 0, 0.1662], ["Ge", "2c", 0.5, 0.5, 0]], "relaxed_in": "r²SCAN", "starting_structure": "a calculated one from the Alexandria database", "slab": {"atoms": 27, "thickness_A": 21.1, "surface_cell": {"a": 4.69, "b": 6.64, "gamma": 90.0}}}, "ground_state": {"method": "r²SCAN", "program": "dft", "energy_above_hull_meV_per_atom": 9, "magnetic_order": "none"}, "notes_on_the_results": {"notes": ["The values leave out spin–orbit coupling, which takes the crystal's gap from 0.32 to 0.22 eV, and can move both band edges.", "Another cut of this face gives 0.74 J/m².", "The remaining notes are on the crystal's structure and ground state.", "In r²SCAN, a gap as narrow as this crystal's is often half the real one, or less."]}, "run_times": {"this_property": ["The learned potential PET-OMat, first guess at the structure, which DFT may not use (9 atoms): 8 s on 4 vCPUs (Intel Xeon).", "The learned potential PET-OMat, screening and relaxations of candidate slabs, 3 runs (at most 128 atoms): from 34 s (1 face) to 3.5 min (14 faces) on 16 vCPUs, summing to 5.0 min.", "r²SCAN relaxation in a fixed cell, 8 runs (cell with vacuum): from 18 s (18 atoms, 20 k-points, 4 steps) to 86 s (54 atoms, 10 k-points, 5 steps) on 16 vCPUs (Intel Xeon), summing to 4.9 min.", "r²SCAN single point, 8 runs: from 18 s (27 atoms, 16 k-points, cell with vacuum) to 69 s (54 atoms, 18 k-points, cell with vacuum) on 16 vCPUs (Intel Xeon), summing to 4.2 min.", "r²SCAN single point, 8 runs: from 16 s (9 atoms, 144 k-points) to 80 s (36 atoms, 8 k-points, cell with vacuum) on 4 vCPUs (Intel Xeon), summing to 4.5 min.", "r²SCAN single point with band energies, 4 runs (cell with vacuum): from 38 s (45 atoms, 16 k-points, bands at 13 k-points) to 1.9 min (54 atoms, 18 k-points, bands at 18 k-points) on 16 vCPUs (Intel Xeon), summing to 5.1 min.", "r²SCAN single point with band energies (9 atoms, 72 k-points, bands at 1 k-point): 8 s on 4 vCPUs (Intel Xeon).", "HSE06 single point with band energies (9 atoms, 72 k-points, bands at 2 k-points): 23 s on 16 vCPUs (AMD EPYC).", "HSE06 single point, 4 runs (cell with vacuum): from 40 s (18 atoms, 12 k-points) to 3.8 min (36 atoms, 8 k-points) on 16 vCPUs (Intel Xeon), summing to 7.8 min.", "Together these used 7.6 vCPU-hours.", "These runs were for 4 cuts of its faces together."]}}